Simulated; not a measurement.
{"formula": "CmHP4O12", "space_group": "P-1", "property": "electric field gradients and quadrupole couplings", "method": {"name": "r²SCAN", "program": "dft", "known_error": "In our tests on 74 crystals, none a known magnet or with a U, 83 quadrupole couplings lay typically 10% from the measured ones, but small ones can be far off, and in four salts with nearly degenerate d orbitals Fe's Mössbauer splittings were mostly 1.6 to 3 times too large."}, "notes": ["The gradients are for atoms at rest. Vzz is the tensor's principal value of largest size. A coupling is the size of eQVzz/h, for the isotope's tabulated quadrupole moment Q (Stone, IAEA, INDC(NDS)-0833, 2021). A site's number counts its element's sites in the structure's order.", "Spin–orbit coupling is left out, which can move the gradients at and beside Cm. In our tests it moved some heavy elements' by next to nothing, and Bi's in Bi₂Se₃ by over half.", "The gradients are those of the magnetic state, whose order, uneven filling of the orbitals or slight distortion can give a site a gradient or an asymmetry that the structure's symmetry forbids. Where it makes a site's atoms differ, the largest is given. An NQR line leaves out the hyperfine field of that order, which would split it.", "Our tests had no ²H. Where water or a CH₃, NH₃ or NH₄ group turns, a measured coupling is an average, and can be far smaller.", "The remaining notes are on the crystal's structure and ground state.", "Nearly all the compounds of Cm from which the hull is built are copies of like elements' compounds, so a missing competing phase is likelier than usual.", "The gap in r²SCAN is typically 20 to 30% too narrow, by our tests.", "With spin–orbit coupling a gap in r²SCAN is usually too narrow, so it needn't be nearer the real one than the gap without.", "r²SCAN can choose the wrong magnetic order, or give one to a crystal that really has none."], "caution": "Some of these results are doubtful; see the notes after them.", "structure": {"cell": {"a": 7.174, "b": 8.647, "c": 8.912, "alpha": 98.97, "beta": 112.26, "gamma": 106.77}, "sites": [["Cm", "2i", 0.0915, 0.2639, 0.2584], ["H", "2i", 0.4864, 0.8601, 0.7498], ["P", "2i", 0.074, 0.3809, 0.6585], ["P", "2i", 0.2111, 0.1895, 0.8936], ["P", "2i", 0.3859, 0.7137, 0.4193], ["P", "2i", 0.4266, 0.872, 0.155], ["O", "2i", 0.0544, 0.0258, 0.7615], ["O", "2i", 0.1003, 0.5617, 0.6975], ["O", "2i", 0.1665, 0.3463, 0.8388], ["O", "2i", 0.1679, 0.3156, 0.5519], ["O", "2i", 0.1791, 0.7415, 0.4269], ["O", "2i", 0.1948, 0.805, 0.0308], ["O", "2i", 0.2403, 0.2131, 0.0703], ["O", "2i", 0.3218, 0.5434, 0.3049], ["O", "2i", 0.441, 0.9382, 0.8096], ["O", "2i", 0.4427, 0.2313, 0.4013], ["O", "2i", 0.4502, 0.2273, 0.9029], ["O", "2i", 0.4636, 0.8574, 0.3373]], "relaxed_in": "r²SCAN", "starting_structure": "a guess, made by putting other elements into another crystal's structure, with its cell estimated from like compounds, by learned potentials and a fit to DFT's volumes"}, "values": {"sites": {"Cm": {"Vzz_1e21_V_per_m2": null}, "H": {"Vzz_1e21_V_per_m2": 2.96, "asymmetry": 0.12, "isotope": "2H", "quadrupole_coupling_size_MHz": 0.205, "highest_NQR_line_MHz": 0.159}, "P1": {"Vzz_1e21_V_per_m2": -7.72, "asymmetry": 0.58}, "P2": {"Vzz_1e21_V_per_m2": -7.37, "asymmetry": 0.67}, "P3": {"Vzz_1e21_V_per_m2": -7.53, "asymmetry": 0.53}, "P4": {"Vzz_1e21_V_per_m2": -5.45, "asymmetry": 0.55}, "O1": {"Vzz_1e21_V_per_m2": 8.32, "asymmetry": 0.12, "Vzz_axis": "towards a neighbouring P", "isotope": "17O", "quadrupole_coupling_size_MHz": 5.15, "highest_NQR_line_MHz": 1.54}, "O2": {"Vzz_1e21_V_per_m2": 8.85, "asymmetry": 0.14, "Vzz_axis": "towards a neighbouring P", "isotope": "17O", "quadrupole_coupling_size_MHz": 5.48, "highest_NQR_line_MHz": 1.64}, "O3": {"Vzz_1e21_V_per_m2": 13.5, "asymmetry": 0.35, "Vzz_axis": "at 23° to its shortest bond (to P)", "isotope": "17O", "quadrupole_coupling_size_MHz": 8.39, "highest_NQR_line_MHz": 2.46}, "O4": {"Vzz_1e21_V_per_m2": 8.66, "asymmetry": 0.08, "Vzz_axis": "towards a neighbouring P", "isotope": "17O", "quadrupole_coupling_size_MHz": 5.36, "highest_NQR_line_MHz": 1.61}, "O5": {"Vzz_1e21_V_per_m2": 13.5, "asymmetry": 0.34, "Vzz_axis": "at 24° to its shortest bond (to P)", "isotope": "17O", "quadrupole_coupling_size_MHz": 8.38, "highest_NQR_line_MHz": 2.46}, "O6": {"Vzz_1e21_V_per_m2": 8.58, "asymmetry": 0.08, "Vzz_axis": "towards a neighbouring P", "isotope": "17O", "quadrupole_coupling_size_MHz": 5.31, "highest_NQR_line_MHz": 1.59}, "O7": {"Vzz_1e21_V_per_m2": 8.8, "asymmetry": 0.09, "Vzz_axis": "towards a neighbouring P", "isotope": "17O", "quadrupole_coupling_size_MHz": 5.45, "highest_NQR_line_MHz": 1.63}, "O8": {"Vzz_1e21_V_per_m2": 8.24, "asymmetry": 0.21, "Vzz_axis": "towards a neighbouring P", "isotope": "17O", "quadrupole_coupling_size_MHz": 5.1, "highest_NQR_line_MHz": 1.52}, "O9": {"Vzz_1e21_V_per_m2": 12.3, "asymmetry": 0.91, "Vzz_axis": "at 34° to the line to its nearest atom, an H", "isotope": "17O", "quadrupole_coupling_size_MHz": 7.63, "highest_NQR_line_MHz": 2.05}, "O10": {"Vzz_1e21_V_per_m2": 8.52, "asymmetry": 0.27, "Vzz_axis": "towards a neighbouring P", "isotope": "17O", "quadrupole_coupling_size_MHz": 5.28, "highest_NQR_line_MHz": 1.56}, "O11": {"Vzz_1e21_V_per_m2": 14.2, "asymmetry": 0.3, "Vzz_axis": "at 20° to its shortest bond (to P)", "isotope": "17O", "quadrupole_coupling_size_MHz": 8.79, "highest_NQR_line_MHz": 2.59}, "O12": {"Vzz_1e21_V_per_m2": 14.1, "asymmetry": 0.3, "Vzz_axis": "at 20° to its shortest bond (to P)", "isotope": "17O", "quadrupole_coupling_size_MHz": 8.71, "highest_NQR_line_MHz": 2.57}}}, "ground_state": {"method": "r²SCAN", "program": "dft", "energy_above_hull_meV_per_atom": 0, "magnetic_order": "ferromagnetic", "kind_of_order_is_decided_in_this_method": false}, "notes_on_the_results": {"notes": ["In 10²¹ V/m², Vzz comes out as −20.9 (asymmetry 1.00) at Cm. That isn't given as a value, since the f shell may be partly filled, and this calculation can't be relied on for which of its orbitals are filled.", "By Löwdin's projections, O11's p orbital along the axis of Vzz holds 1.47 electrons, and the two across it 1.81 each on average; O12's p orbital along the axis of Vzz holds 1.47 electrons, and the two across it 1.81 each on average; O3's p orbital along the axis of Vzz holds 1.47 electrons, and the two across it 1.81 each on average. These counts move charge from anions to cations, so they compare only between sites with like neighbours, and to about 0.03 electron. In our tests such counts followed large changes of a gradient, but not always those of about 10%.", "Where the asymmetry is near 1, Vzz's sign and axis say little.", "The remaining notes are on the crystal's structure and ground state.", "The magnetic order is undecided, since the lowest states are too close to rank with confidence.", "The gap depends on the order: in r²SCAN and on the same k-points, another state, with opposed spins and no net moment, has a gap that is 0.08 eV wider."]}, "run_times": {"this_property": ["r²SCAN single point with electric field gradients (36 atoms, 96 k-points, spin-polarised): 1.8 min on 16 vCPUs (Intel Xeon).", "r²SCAN single point (36 atoms, 96 k-points, spin-polarised): 2.4 min on 16 vCPUs (Intel Xeon).", "Together these used 67 vCPU-minutes."]}}